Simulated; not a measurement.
{"material": "amorphous Sc₀.₉Nd₀.₁O₁.₂₉N₀.₁₄ on GaN", "family": "amorphous insulators on GaN and silicon carbide", "design": {"channel": "GaN", "host": "Sc", "guest": "Nd", "share": 0.1, "nitrogen": 0.1}, "what": "one cell of amorphous Sc₀.₉Nd₀.₁O₁.₂₉N₀.₁₄", "formula": "Nd4Sc38N6O54", "method": "Quenched from the melt with the learned potential PET-MAD, which also gave the vibrations, and relaxed with its cell in r²SCAN (our DFT code). The gap with vibrations is from one snapshot, so its difference from the gap at rest is noisy. A gap is at Γ. It passes over one filled level for every 20 anions, and up to as many empty ones that are spread over fewer than ten atoms. The optical permittivity is from r²SCAN in VASP.", "check_against_measurements": {"summary": "Barriers for holes were compared with 18 photoemission values from three groups, mostly of simple oxides on GaN. A change of insulator within one group's values was 0.63 eV off, against 1.03 eV for predicting no change, but among the metal oxides alone it was hardly better than predicting no change. Barriers for electrons failed the same check (1.6 eV off, no better than no change), and oxynitrides, the interface's own dipole and the other properties are unchecked.", "properties": {"barrier for holes": {"bar": "missed, with an error in a change of 0.63 eV, where 0.5 was allowed and predicting no change gives 1.03", "least_change_taken_as_resolved": "0.65 eV"}}, "failed": {"barrier for electrons": "an error in a change of 1.63 eV, against a bar of 0.50 and 1.60 for predicting no change"}}, "known_limit": "Against 12 measured cases on GaN and SiC, ten of this method's conduction edges were within about 0.8 eV, as often high as low. MgO's was about 3 eV too low, and that of an oxide of Al and Ti 1.5 eV too high. So a change in the barrier for electrons between insulators was no better than predicting none. Where our DFT code holds a lanthanide's 4f shell in the core, it uses pslibrary's PAW files with an added f projector. That projector was set by agreement with VASP, so a repeat in VASP isn't wholly independent.", "caveats": ["The learned potential treated Nd as La. DFT has Nd with its 4f shell in the core, so the edges leave out any 4f levels.", "By our own rule, a cell is partly crystallised if its cations' strongest Bragg peak is over half a perfect crystal's. Glassy ones have 0.15 to 0.4 of it, and some lie between.", "The hybrid's gaps of these glasses can miss those of real films by about 2 eV either way. Silica's is 9.9 eV against a measured 8.9 (Afanas'ev and Stesmans, 2000), and MgO's barriers on GaN are 2.3 eV for holes and 0.1 for electrons, against a measured 1.2 and 2.8 (Supardan and colleagues, 2019)."], "quench_ps": 13.8, "partly_crystallised": false, "gap_ev": {"r2scan": 3.59, "hse06": 4.585, "dielectric_dependent_pbe0": 5.144, "dielectric_dependent_pbe0_with_vibrations": 4.885}, "cations": {"Nd": {"anions_around": 7.0, "median_bond_angstrom": 2.43}, "Sc": {"anions_around": 5.605, "median_bond_angstrom": 2.105}}, "largest_force_left_ev_angstrom": 0.055, "structure_from_learned_potential": {"lattice_angstrom": [[11.181, 0.0, 0.0], [0.0, 11.181, 0.0], [0.0, 0.0, 11.181]], "sites_fractional": [["O", 0.3347, 0.3604, 0.2925], ["Sc", 0.9812, 0.4771, 0.0947], ["Sc", 0.7028, 0.6857, 0.0783], ["Sc", 0.8925, 0.9631, 0.0183], ["O", 0.5452, 0.6143, 0.1283], ["O", 0.9556, 0.8852, 0.1775], ["Sc", 0.0807, 0.4328, 0.8488], ["Sc", 0.5481, 0.8449, 0.546], ["Sc", 0.0962, 0.9749, 0.2488], ["Sc", 0.6066, 0.4965, 0.5068], ["O", 0.4602, 0.0175, 0.1555], ["O", 0.6932, 0.8117, 0.687], ["Sc", 0.271, 0.5067, 0.1763], ["Sc", 0.3152, 0.8171, 0.7417], ["O", 0.6081, 0.6838, 0.481], ["O", 0.4977, 0.9236, 0.9411], ["O", 0.4181, 0.1893, 0.6014], ["O", 0.1692, 0.8876, 0.4], ["Sc", 0.5389, 0.6778, 0.3047], ["O", 0.0142, 0.0837, 0.9294], ["Sc", 0.6182, 0.4846, 0.7956], ["Nd", 0.2951, 0.0253, 0.5078], ["O", 0.7399, 0.3897, 0.1498], ["O", 0.1613, 0.4, 0.0722], ["N", 0.8648, 0.8447, 0.4548], ["Sc", 0.4421, 0.5951, 0.9664], ["O", 0.2359, 0.9163, 0.8746], ["Sc", 0.8655, 0.4442, 0.5951], ["O", 0.9711, 0.3533, 0.7179], ["Sc", 0.338, 0.9887, 0.0186], ["N", 0.6503, 0.9911, 0.4842], ["O", 0.9929, 0.3693, 0.4796], ["Sc", 0.7622, 0.9706, 0.6354], ["N", 0.6553, 0.6287, 0.9045], ["O", 0.4427, 0.8528, 0.3947], ["O", 0.4375, 0.1885, 0.8455], ["O", 0.9363, 0.0031, 0.6676], ["Sc", 0.7995, 0.0196, 0.3699], ["O", 0.4454, 0.4438, 0.5455], ["Sc", 0.5635, 0.1915, 0.72], ["N", 0.4373, 0.4589, 0.8276], ["Sc", 0.7931, 0.41, 0.3277], ["Sc", 0.0121, 0.228, 0.3344], ["O", 0.0996, 0.5911, 0.208], ["Sc", 0.8629, 0.7397, 0.2823], ["O", 0.9776, 0.8472, 0.9004], ["Nd", 0.1205, 0.7441, 0.0448], ["O", 0.1299, 0.842, 0.6599], ["O", 0.1651, 0.1048, 0.6734], ["Nd", 0.8443, 0.2075, 0.8499], ["O", 0.7141, 0.5462, 0.6528], ["N", 0.8606, 0.5821, 0.4007], ["Sc", 0.7928, 0.6952, 0.5375], ["O", 0.1779, 0.5582, 0.7555], ["O", 0.7315, 0.85, 0.9885], ["O", 0.9868, 0.0536, 0.3996], ["O", 0.6777, 0.3191, 0.7778], ["O", 0.2952, 0.1701, 0.05], ["O", 0.1771, 0.2114, 0.4435], ["Sc", 0.363, 0.3256, 0.9436], ["O", 0.4198, 0.9216, 0.6494], ["O", 0.6112, 0.4985, 0.3282], ["O", 0.1351, 0.6281, 0.4616], ["O", 0.6859, 0.0253, 0.2327], ["O", 0.9661, 0.3342, 0.9725], ["Sc", 0.1116, 0.2253, 0.0287], ["Sc", 0.0151, 0.9204, 0.519], ["Sc", 0.5899, 0.8022, 0.8457], ["Sc", 0.5657, 0.4289, 0.1729], ["O", 0.6909, 0.0767, 0.752], ["O", 0.315, 0.6883, 0.5983], ["Sc", 0.0306, 0.5219, 0.367], ["Sc", 0.3863, 0.2055, 0.2052], ["O", 0.5545, 0.2468, 0.176], ["Sc", 0.0909, 0.2691, 0.5933], ["O", 0.8256, 0.2078, 0.3174], ["Sc", 0.6216, 0.9873, 0.0557], ["O", 0.2884, 0.6359, 0.0418], ["O", 0.3615, 0.6283, 0.3039], ["Sc", 0.2799, 0.7283, 0.4187], ["Sc", 0.1129, 0.6638, 0.6314], ["O", 0.6904, 0.767, 0.2445], ["Sc", 0.34, 0.5132, 0.6814], ["N", 0.7657, 0.1011, 0.0167], ["O", 0.078, 0.1455, 0.1899], ["O", 0.9674, 0.39, 0.2529], ["O", 0.868, 0.6385, 0.1218], ["O", 0.2418, 0.3548, 0.6255], ["O", 0.4347, 0.7151, 0.8223], ["Sc", 0.297, 0.2073, 0.7336], ["O", 0.7358, 0.3703, 0.4966], ["O", 0.2136, 0.9139, 0.1295], ["O", 0.4141, 0.4311, 0.0736], ["Sc", 0.53, 0.0031, 0.3255], ["Sc", 0.7308, 0.2047, 0.1629], ["Nd", 0.8606, 0.685, 0.8402], ["O", 0.4062, 0.131, 0.3685], ["O", 0.2002, 0.2935, 0.8624], ["Sc", 0.3459, 0.3083, 0.4654], ["O", 0.934, 0.6275, 0.6497], ["O", 0.0072, 0.575, 0.9341], ["Sc", 0.0765, 0.9721, 0.7956]]}, "structure_after_r2scan": {"lattice_angstrom": [[11.006, 0.237, -0.021], [0.237, 10.956, -0.113], [-0.021, -0.113, 11.221]], "sites_fractional": [["O", 0.3216, 0.3582, 0.2856], ["Sc", 0.9341, 0.4729, 0.1012], ["Sc", 0.6937, 0.7131, 0.0774], ["Sc", 0.887, 0.9668, 0.0269], ["O", 0.5432, 0.6217, 0.1213], ["O", 0.9423, 0.8935, 0.196], ["Sc", 0.0914, 0.4243, 0.87], ["Sc", 0.547, 0.8502, 0.5426], ["Sc", 0.0926, 0.9701, 0.2613], ["Sc", 0.6049, 0.499, 0.5048], ["O", 0.4586, 0.0197, 0.1515], ["O", 0.6854, 0.8283, 0.6847], ["Sc", 0.2689, 0.4995, 0.1701], ["Sc", 0.3063, 0.8042, 0.7343], ["O", 0.6055, 0.6873, 0.4746], ["O", 0.4892, 0.9114, 0.9464], ["O", 0.3921, 0.1869, 0.6185], ["O", 0.1714, 0.8923, 0.4127], ["Sc", 0.5298, 0.6808, 0.3034], ["O", 0.0202, 0.0807, 0.9399], ["Sc", 0.6264, 0.505, 0.7907], ["Nd", 0.3068, 0.0337, 0.4921], ["O", 0.7582, 0.4034, 0.1472], ["O", 0.1882, 0.3842, 0.0251], ["N", 0.8682, 0.8502, 0.4653], ["Sc", 0.4346, 0.5905, 0.968], ["O", 0.2521, 0.9477, 0.8563], ["Sc", 0.8553, 0.4258, 0.6242], ["O", 0.9876, 0.3422, 0.7316], ["Sc", 0.328, 0.9714, 0.0308], ["N", 0.647, 0.9895, 0.4708], ["O", 0.9892, 0.3676, 0.4931], ["Sc", 0.7514, 0.9885, 0.63], ["N", 0.6682, 0.6425, 0.9048], ["O", 0.4366, 0.8537, 0.3917], ["O", 0.4576, 0.1757, 0.8538], ["O", 0.9241, 0.0101, 0.6907], ["Sc", 0.8053, 0.0239, 0.3631], ["O", 0.4736, 0.4101, 0.5728], ["Sc", 0.5418, 0.2503, 0.7152], ["N", 0.4581, 0.4355, 0.8263], ["Sc", 0.7957, 0.408, 0.3381], ["Sc", 0.0179, 0.2293, 0.3587], ["O", 0.0926, 0.5721, 0.2046], ["Sc", 0.8501, 0.7479, 0.2904], ["O", 0.9834, 0.8435, 0.9153], ["Nd", 0.0933, 0.7252, 0.0646], ["O", 0.1156, 0.8158, 0.6798], ["O", 0.1614, 0.0756, 0.6577], ["Nd", 0.8522, 0.2009, 0.835], ["O", 0.7083, 0.5642, 0.6448], ["N", 0.856, 0.5866, 0.39], ["Sc", 0.7984, 0.6924, 0.5387], ["O", 0.1886, 0.5541, 0.7774], ["O", 0.7301, 0.8691, 0.984], ["O", 0.9867, 0.0561, 0.413], ["O", 0.7293, 0.3586, 0.7614], ["O", 0.2914, 0.1584, 0.0431], ["O", 0.1878, 0.2121, 0.4536], ["Sc", 0.355, 0.3167, 0.9315], ["O", 0.4068, 0.9222, 0.6528], ["O", 0.604, 0.4926, 0.3244], ["O", 0.1166, 0.6494, 0.4555], ["O", 0.6956, 0.0332, 0.216], ["O", 0.9634, 0.3274, 0.985], ["Sc", 0.1049, 0.2119, 0.0443], ["Sc", 0.0203, 0.9244, 0.5357], ["Sc", 0.5833, 0.8017, 0.8378], ["Sc", 0.5755, 0.4362, 0.1594], ["O", 0.6797, 0.1244, 0.7215], ["O", 0.3132, 0.6745, 0.594], ["Sc", 0.0319, 0.5157, 0.3748], ["Sc", 0.3959, 0.2057, 0.1967], ["O", 0.5652, 0.2495, 0.1542], ["Sc", 0.1282, 0.2761, 0.6234], ["O", 0.8271, 0.2101, 0.3193], ["Sc", 0.6111, 0.0175, 0.0364], ["O", 0.2799, 0.6379, 0.0398], ["O", 0.3549, 0.6224, 0.3005], ["Sc", 0.2725, 0.726, 0.422], ["Sc", 0.1146, 0.6334, 0.6323], ["O", 0.6709, 0.7871, 0.2495], ["Sc", 0.3475, 0.5057, 0.6882], ["N", 0.7677, 0.1136, 0.0022], ["O", 0.0844, 0.1421, 0.2056], ["O", 0.9746, 0.3825, 0.2565], ["O", 0.8601, 0.658, 0.1238], ["O", 0.2302, 0.4179, 0.5748], ["O", 0.4366, 0.6956, 0.8077], ["Sc", 0.3163, 0.1048, 0.7633], ["O", 0.7354, 0.3706, 0.5002], ["O", 0.2002, 0.8984, 0.1313], ["O", 0.4171, 0.4293, 0.0674], ["Sc", 0.5432, 0.9893, 0.3126], ["Sc", 0.7454, 0.21, 0.1557], ["Nd", 0.8666, 0.6934, 0.8386], ["O", 0.4232, 0.139, 0.3614], ["O", 0.2198, 0.2736, 0.8048], ["Sc", 0.3446, 0.3148, 0.4615], ["O", 0.9334, 0.6107, 0.6548], ["O", 0.9919, 0.5679, 0.9442], ["Sc", 0.071, 0.9658, 0.8019]]}, "run_times": ["r²SCAN and HSE06 on the channel's crystal in our DFT code (4 atoms): 11 s on 16 vCPUs (Intel Xeon).", "melt, quench and vibrations of the glass with PET-MAD, 6 runs (102 atoms): 1,463 to 1,666 s each on 4 vCPUs (AMD EPYC, Intel Xeon).", "r²SCAN relaxation of the glass in our DFT code, 6 runs (102 atoms): 196 to 900 s each on 16 vCPUs (AMD EPYC, Intel Xeon).", "levels of the glass in our DFT code, once with HSE06 and twice with dielectric-dependent PBE0, 6 runs (102 atoms): 392 to 574 s each on 16 vCPUs (Intel Xeon).", "melt and quench of the insulator on the channel with PET-MAD, 10 runs (293 atoms): 1,364 to 2,075 s each on 16 vCPUs (AMD EPYC).", "r²SCAN relaxation of the stack in our DFT code, 10 runs (383 atoms): 501 to 1,733 s each on 16 vCPUs (Intel Xeon)."]}